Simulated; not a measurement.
{"material": "amorphous SiO₂/largely crystalline HfO₂ with an oxide layer of 75% Ba and 25% Ti", "family": "dipole layers between amorphous silica and largely crystalline hafnia", "design": {"dopant": "Ba", "codopant": "Ti", "share": 25}, "added_cations_1e14_per_cm2": {"Ba": 5.44, "Ti": 1.81}, "method": "Learned potentials made this structure. NEP89 quenched the two films, and PET-MAD relaxed them, and then, with every mass set to 25 u, melted the middle of the stack at 5000 K, held it at 3200 K for 4.5 ps, cooled it to 1400 K in 9 ps and then to 100 K, and relaxed it. r²SCAN at 500 eV (PAW, Γ point, dipole correction) then relaxed it for up to 12 steps, towards 0.12 eV/Å. Atoms tagged 0 stayed where the potentials put them, and those tagged 2 moved as one body. The undoped stacks' and crystalline oxides' values were calculated beforehand in the DFT code, with the same PAW files. A threshold shift is the vacuum step of a blank, which is the same stack with a layer of HfO₂, less this stack's.", "check_against_measurements": "This method missed its check: for six elements, differences between mean shifts were 0.32 V off, where 0.25 was allowed and predicting no change gives 0.44. That supports a large change's direction, and not its size. The other quantities are unchecked. No measured shift was compared for Ba. Measured with Ti alone, in other stacks: about +0.25 V for 1 nm of its oxide (Maeng et al., Applied Physics Letters 96, 082905, 2010).", "limits": "There is no silicon channel, gate metal or fixed charge, and the layer was put at the interface by hand. The potentials have no explicit long-range electrostatics. PET-MAD's energies favour large dipoles more than r²SCAN's do, so it probably exaggerates differences between layers. The slab's free faces can set its gap. The melt's height is fixed by an assumed volume for each oxide, which the added thickness mostly repeats.", "note": "This is one small glass. Its step scatters from glass to glass by 0.6 to 1.2 V, depending on the layer, so only the mean of many is a prediction. A state's shares are as the DFT code divides it among the atoms, and another division would give other shares.", "zero_of_the_shifts": "The blank only adds HfO₂ to HfO₂, which should shift nothing, yet its vacuum step lies 0.26 ± 0.05 V from that of the stack with no layer, for an unknown cause. So the zero of these shifts is unsure by about that much, and those from the blank were mostly more negative than the measured ones.", "threshold_shift_of_all_cells_V": {"mean": -1.033, "standard_error": 0.081, "cells": 127, "mean_from_the_stack_with_no_layer": -0.768}, "r2SCAN": {"vacuum_step_hafnia_less_silica_eV": -0.357, "slab_gap_eV": 2.786, "highest_filled_state_shares": {"O": 0.96, "Si": 0.0, "Hf": 0.04, "Ba": 0.0, "Ti": 0.0}, "lowest_empty_state_shares": {"O": 0.2, "Si": 0.01, "Hf": 0.01, "Ba": 0.0, "Ti": 0.78}, "threshold_shift_V": -1.066, "largest_force_left_eV_per_angstrom": 0.115, "dopants": {"Ba": {"effective_coordination_number": 4.98, "oxygen_bond_angstrom": 2.69, "share_of_its_oxygens_on_Si": 0.5, "share_of_its_oxygens_on_Hf": 0.54}, "Ti": {"effective_coordination_number": 4.66, "oxygen_bond_angstrom": 1.891, "share_of_its_oxygens_on_Si": 0.56, "share_of_its_oxygens_on_Hf": 0.56}}, "Si_O_Si_bridges": 43, "oxygens_on_one_Si": 10, "O_O_bonds": 0}, "structure_from_the_learned_potentials": {"cell_angstrom": [10.5, 10.5, 30.0], "elements": "O O Si O O O O O O Si Si O Si Si Si O O O Si O O O Si O O O Si Si O O Si O O O Si O Si O O Si O O O O O Si O Si O Si Si O O Si Si Si O O O O O Si O O O O Si Si O O O O Hf Hf O Hf O O Hf O Hf O O Hf Hf O Hf O Hf O O O O O O Hf O O O O O Hf O Hf O O Hf Hf O O Hf O O O O O O O O O Hf O O O O Hf O O Hf Hf Hf O O Hf O Hf Hf O O O O O Hf O Ba O O O Ba Ba O O O Ba O Ti O Ba O O Ti Ba", "tags": "100001000111110101000100000111101001000111011101100111001001000100101010111212121111222121222211111122111121212122212122121122121111222222221122111111111111111111", "positions_angstrom": [[5.304, 4.486, 10.401], [2.27, 1.735, 8.604], [4.449, 5.534, 6.407], [8.019, 7.15, 5.414], [8.524, 3.012, 6.639], [8.848, 2.88, 13.849], [5.318, 6.712, 5.666], [0.569, 9.319, 8.854], [6.514, 10.289, 7.904], [3.204, 0.854, 9.67], [9.091, 6.594, 11.767], [5.898, 8.5, 9.992], [6.587, 10.377, 16.286], [0.847, 0.597, 11.407], [6.81, 8.898, 8.722], [6.27, 0.106, 14.653], [5.598, 1.404, 6.041], [8.33, 9.075, 9.355], [6.651, 0.181, 6.306], [6.735, 7.722, 7.612], [9.37, 0.597, 8.058], [0.822, 9.489, 11.516], [8.494, 4.187, 7.751], [1.124, 5.967, 8.53], [9.398, 8.479, 7.105], [2.342, 7.92, 7.383], [1.857, 1.486, 7.016], [10.116, 3.041, 10.19], [4.65, 1.252, 10.128], [6.352, 4.6, 12.836], [8.987, 1.913, 12.581], [7.057, 4.287, 8.452], [9.087, 5.183, 12.53], [2.818, 5.676, 6.313], [5.484, 4.293, 8.796], [2.229, 7.871, 13.272], [4.62, 2.615, 6.539], [8.17, 0.663, 5.87], [8.886, 5.684, 7.335], [6.198, 7.947, 11.474], [7.655, 7.3, 11.657], [5.135, 6.791, 11.89], [1.88, 10.378, 6.785], [1.56, 6.821, 10.982], [0.202, 1.514, 10.212], [0.664, 5.827, 10.047], [4.791, 5.529, 8.002], [1.164, 7.997, 12.119], [6.089, 9.222, 12.499], [1.972, 9.331, 8.018], [1.638, 6.504, 7.063], [8.88, 2.818, 11.238], [10.476, 1.181, 12.698], [5.083, 5.148, 11.898], [9.27, 1.555, 6.735], [6.573, 7.714, 5.992], [9.63, 6.341, 10.245], [0.367, 1.914, 6.458], [4.869, 4.063, 5.807], [5.279, 9.578, 16.91], [4.868, 2.918, 8.141], [9.285, 6.987, 6.453], [3.149, 9.836, 9.01], [7.741, 0.827, 12.566], [9.59, 3.572, 8.779], [6.321, 9.27, 5.52], [7.176, 10.036, 13.411], [9.541, 9.507, 8.361], [2.425, 0.955, 11.203], [3.066, 2.214, 6.219], [0.691, 4.248, 10.621], [0.346, 6.641, 6.061], [4.641, 8.017, 20.697], [6.374, 7.931, 17.908], [6.538, 6.339, 16.87], [3.001, 0.812, 23.049], [1.674, 6.277, 15.998], [8.251, 9.904, 22.57], [9.191, 6.806, 19.327], [6.5, 7.499, 24.583], [0.998, 9.573, 20.416], [6.599, 1.091, 21.024], [10.47, 0.792, 20.736], [4.852, 1.381, 20.261], [10.0, 6.06, 23.06], [2.997, 4.686, 24.534], [8.254, 3.395, 24.156], [4.111, 1.188, 18.366], [4.752, 8.647, 24.154], [5.526, 3.235, 19.635], [1.252, 7.176, 22.768], [4.749, 1.931, 22.763], [4.751, 7.178, 22.765], [2.999, 9.936, 24.517], [0.066, 8.347, 19.157], [0.926, 7.639, 17.218], [9.296, 7.085, 17.159], [7.163, 1.206, 16.907], [10.489, 8.742, 15.704], [3.056, 6.154, 20.93], [9.999, 7.498, 24.583], [3.001, 6.059, 23.06], [2.962, 0.935, 20.955], [1.502, 2.009, 19.782], [5.784, 6.243, 20.692], [4.575, 7.608, 18.691], [6.5, 6.062, 23.057], [3.566, 9.748, 18.416], [10.005, 2.246, 24.576], [3.574, 4.844, 18.102], [8.251, 8.65, 24.155], [7.612, 7.939, 19.405], [8.256, 4.654, 22.577], [1.255, 1.93, 22.758], [1.246, 9.902, 22.57], [8.399, 5.067, 18.681], [6.503, 9.942, 24.526], [2.78, 3.58, 20.334], [4.756, 9.903, 22.571], [10.006, 4.688, 24.534], [8.431, 5.247, 16.704], [3.001, 2.242, 24.583], [0.899, 5.907, 18.581], [10.172, 4.262, 16.337], [4.746, 4.652, 22.577], [4.75, 3.395, 24.158], [10.067, 6.111, 20.974], [6.501, 4.689, 24.528], [4.41, 4.858, 19.936], [1.261, 5.062, 20.432], [1.764, 4.418, 17.061], [2.567, 8.713, 16.994], [8.249, 7.179, 22.766], [10.003, 0.811, 23.05], [6.501, 2.249, 24.579], [1.251, 8.646, 24.154], [6.501, 0.813, 23.051], [3.003, 7.496, 24.586], [10.0, 9.94, 24.525], [8.252, 1.93, 22.763], [5.155, 9.78, 19.804], [8.472, 6.275, 14.788], [1.254, 3.395, 24.156], [1.251, 4.651, 22.575], [3.837, 7.483, 15.138], [7.313, 4.024, 15.528], [1.656, 0.074, 18.824], [8.363, 9.136, 13.943], [5.052, 3.11, 16.818], [1.412, 4.913, 13.6], [2.813, 8.722, 20.234], [7.628, 9.084, 16.462], [0.174, 3.453, 20.196], [9.851, 1.739, 16.306], [1.305, 2.612, 17.877], [8.899, 8.073, 15.389], [10.173, 7.48, 12.598], [8.149, 3.032, 20.358], [2.687, 3.711, 15.508], [3.775, 4.53, 12.541], [7.873, 4.6, 13.864], [4.798, 1.972, 12.338]]}, "structure_after_r2SCAN": {"cell_angstrom": [10.5, 10.5, 30.0], "elements": "O O Si O O O O O O Si Si O Si Si Si O O O Si O O O Si O O O Si Si O O Si O O O Si O Si O O Si O O O O O Si O Si O Si Si O O Si Si Si O O O O O Si O O O O Si Si O O O O Hf Hf O Hf O O Hf O Hf O O Hf Hf O Hf O Hf O O O O O O Hf O O O O O Hf O Hf O O Hf Hf O O Hf O O O O O O O O O Hf O O O O Hf O O Hf Hf Hf O O Hf O Hf Hf O O O O O Hf O Ba O O O Ba Ba O O O Ba O Ti O Ba O O Ti Ba", "tags": "100001000111110101000100000111101001000111011101100111001001000100101010111212121111222121222211111122111121212122212122121122121111222222221122111111111111111111", "positions_angstrom": [[5.244, 4.487, 10.386], [2.27, 1.735, 8.604], [4.449, 5.534, 6.407], [8.019, 7.15, 5.414], [8.524, 3.012, 6.639], [8.673, 2.929, 13.874], [5.318, 6.712, 5.666], [0.569, 9.319, 8.854], [6.514, 10.289, 7.904], [3.167, 0.848, 9.699], [8.991, 6.618, 11.756], [5.839, 8.503, 9.933], [6.232, 10.542, 16.191], [0.748, 0.653, 11.413], [6.81, 8.898, 8.722], [5.977, 0.191, 14.53], [5.598, 1.404, 6.041], [8.327, 9.074, 9.35], [6.651, 0.181, 6.306], [6.735, 7.722, 7.612], [9.37, 0.597, 8.058], [0.694, 9.55, 11.495], [8.494, 4.187, 7.751], [1.124, 5.967, 8.53], [9.398, 8.479, 7.105], [2.342, 7.92, 7.383], [1.857, 1.486, 7.016], [10.078, 3.093, 10.217], [4.597, 1.272, 10.179], [6.238, 4.646, 12.798], [8.859, 1.988, 12.59], [7.057, 4.287, 8.452], [8.994, 5.242, 12.582], [2.818, 5.676, 6.313], [5.484, 4.293, 8.796], [2.088, 7.951, 13.274], [4.62, 2.615, 6.539], [8.17, 0.663, 5.87], [8.886, 5.684, 7.335], [6.1, 7.967, 11.429], [7.556, 7.316, 11.61], [5.023, 6.821, 11.812], [1.88, 10.378, 6.785], [1.467, 6.901, 10.969], [0.155, 1.571, 10.202], [0.614, 5.865, 10.047], [4.791, 5.529, 8.002], [1.041, 8.069, 12.104], [5.965, 9.275, 12.397], [1.972, 9.331, 8.018], [1.638, 6.504, 7.063], [8.829, 2.898, 11.245], [10.346, 1.24, 12.684], [4.973, 5.184, 11.863], [9.27, 1.555, 6.735], [6.573, 7.714, 5.992], [9.56, 6.328, 10.24], [0.367, 1.914, 6.458], [4.869, 4.063, 5.807], [4.906, 9.813, 16.858], [4.868, 2.918, 8.141], [9.285, 6.987, 6.453], [3.149, 9.836, 9.01], [7.586, 0.93, 12.531], [9.59, 3.572, 8.779], [6.321, 9.27, 5.52], [6.978, 10.134, 13.341], [9.541, 9.507, 8.361], [2.341, 0.959, 11.211], [3.066, 2.214, 6.219], [0.657, 4.294, 10.636], [0.346, 6.641, 6.061], [4.192, 8.282, 20.725], [5.97, 8.162, 17.898], [6.14, 6.566, 16.851], [2.555, 1.106, 23.081], [1.32, 6.507, 16.038], [7.804, 10.198, 22.603], [8.791, 7.061, 19.321], [6.053, 7.793, 24.616], [0.558, 9.849, 20.435], [6.159, 1.377, 21.05], [10.03, 1.064, 20.77], [4.422, 1.649, 20.292], [9.554, 6.354, 23.093], [2.55, 4.98, 24.566], [7.808, 3.689, 24.189], [3.694, 1.452, 18.38], [4.306, 8.941, 24.187], [5.093, 3.508, 19.652], [0.806, 7.47, 22.8], [4.303, 2.225, 22.796], [4.305, 7.472, 22.798], [2.552, 10.23, 24.549], [-0.338, 8.612, 19.14], [0.557, 7.87, 17.258], [8.941, 7.272, 17.16], [6.79, 1.398, 16.764], [10.154, 8.941, 15.733], [2.625, 6.445, 20.949], [9.553, 7.792, 24.615], [2.554, 6.353, 23.093], [2.521, 1.208, 20.978], [1.062, 2.292, 19.845], [5.345, 6.523, 20.708], [4.172, 7.889, 18.695], [6.054, 6.356, 23.09], [3.126, 10.025, 18.449], [9.558, 2.54, 24.609], [3.189, 5.096, 18.106], [7.804, 8.944, 24.188], [7.215, 8.186, 19.374], [7.809, 4.948, 22.61], [0.808, 2.224, 22.791], [0.8, 10.196, 22.602], [7.991, 5.305, 18.691], [6.057, 10.236, 24.559], [2.346, 3.872, 20.361], [4.31, 10.197, 22.603], [9.559, 4.982, 24.567], [8.052, 5.448, 16.72], [2.554, 2.536, 24.616], [0.503, 6.142, 18.612], [9.789, 4.476, 16.355], [4.3, 4.946, 22.61], [4.304, 3.689, 24.191], [9.633, 6.418, 20.996], [6.055, 4.983, 24.561], [3.979, 5.127, 19.961], [0.824, 5.343, 20.492], [1.373, 4.659, 17.1], [2.178, 8.97, 17.012], [7.803, 7.473, 22.798], [9.556, 1.105, 23.083], [6.054, 2.542, 24.612], [0.805, 8.94, 24.187], [6.054, 1.107, 23.084], [2.557, 7.79, 24.619], [9.554, 10.234, 24.558], [7.806, 2.224, 22.796], [4.698, 10.051, 19.836], [8.147, 6.429, 14.773], [0.807, 3.689, 24.189], [0.805, 4.945, 22.608], [3.543, 7.64, 15.312], [7.022, 4.162, 15.512], [1.217, 0.356, 18.855], [8.153, 9.257, 13.919], [4.686, 3.327, 16.87], [1.263, 5.093, 13.608], [2.366, 8.993, 20.236], [7.259, 9.252, 16.416], [-0.26, 3.739, 20.25], [9.51, 1.903, 16.38], [0.876, 2.884, 17.94], [8.584, 8.226, 15.408], [10.053, 7.543, 12.563], [7.718, 3.323, 20.424], [2.341, 3.92, 15.572], [3.656, 4.579, 12.501], [7.71, 4.687, 13.892], [4.642, 2.057, 12.391]]}, "run_times": ["melt and quench of 2 cells with the learned potential PET-MAD, 64 runs (162 atoms): 2,388 to 5,431 s each on 4 vCPUs (AMD EPYC, Intel Xeon).", "r²SCAN relaxation, 127 runs (162 atoms): 102 to 823 s each on 16 vCPUs (AMD EPYC, Intel Xeon).", "HSE06 single point, 4 runs (162 atoms): 502 to 1,070 s each on 16 vCPUs (AMD EPYC, Intel Xeon)."]}